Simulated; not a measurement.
{"formula": "MgHgSe2", "space_group": "Pmn2_1", "property": "dielectric response", "method": {"name": "r²SCAN perturbation theory for the field, and r²SCAN+rVV10 finite displacements for the vibrations, at 0 K", "program": "dft", "known_error": "In our tests against measurements, in r²SCAN, electronic permittivities of main-group and closed-shell compounds were typically 4% too high (65 crystals), and static ones under 20 were 4% off (85, mostly measured at room temperature)."}, "notes": ["In our tests on crystals that have gaps under 1.5 eV and no Pb or Bi, the electronic permittivity was up to 40% off.", "The indices and the reflectance, at normal incidence, hold well below the gap and above the vibrations, and the polarisability is by Clausius and Mossotti's relation. A single permittivity is a mean over directions, and the single index and the reflectance follow from the mean electronic permittivity. The principal indices are listed lowest first, and the birefringence is their spread.", "Tensors have x along a and y in the plane of a and b, and a Born tensor is that of the atom at its site's listed position, with a row for each direction of the field. An element's sites are numbered in the structure's order.", "The listed frequencies are harmonic, at Γ and transverse, with each degenerate set given once. Stability away from Γ wasn't calculated.", "The static permittivity is for a cell that keeps its shape, so it leaves out any part from a piezoelectric strain.", "The values leave out spin–orbit coupling.", "The remaining notes are on the crystal's structure and ground state.", "Without spin–orbit coupling, a narrow gap in r²SCAN+rVV10 of a compound of Sb, Te, Hg or Tl can be too wide as well as too narrow."], "caution": "Some of these results are doubtful; see the notes after them.", "values": {"static_permittivity": 12.1, "electronic_permittivity": 6.69, "ionic_permittivity": 5.43, "refractive_index": 2.59, "principal_refractive_indices": [2.539, 2.56, 2.659], "birefringence": 0.121, "reflectance_below_the_gap": 0.196, "electronic_polarisability_Å3_per_formula_unit": 17.2, "static_permittivity_tensor": [[12.7, 0, 0], [0, 10.9, 0], [0, 0, 12.8]], "electronic_permittivity_tensor": [[7.07, 0, 0], [0, 6.44, 0], [0, 0, 6.55]], "born_charges_e": [{"site": "Mg", "mean": 1.92, "tensor": [[1.8, 0, 0], [0, 2.05, 0.29], [0, -0.35, 1.91]]}, {"site": "Hg", "mean": 2.65, "tensor": [[2.75, 0, 0], [0, 2.44, 0.22], [0, -0.35, 2.75]]}, {"site": "Se1", "mean": -2.14, "tensor": [[-1.93, 0, 0], [0, -2.31, -0.14], [0, -0.05, -2.17]]}, {"site": "Se2", "mean": -2.43, "tensor": [[-2.63, 0, 0], [0, -2.18, -0.03], [0, -0.1, -2.49]]}], "infrared_active_frequencies_cm-1": [27, 31, 47, 50, 110, 121, 142, 143, 154, 159, 168, 180, 273, 274, 280, 285, 290], "permittivity_that_each_adds": [0.14, 0.66, 0.21, 0.74, 0.48, 0.08, 0.88, 0.57, 0.28, 0.14, 0.0, 0.03, 0.48, 0.15, 0.35, 0.25, 0.0], "other_optical_frequencies_cm-1": [17, 62, 158, 274], "highest_polar_longitudinal_frequency_cm-1": 309}, "structure": {"cell": {"a": 4.292, "b": 7.333, "c": 6.979}, "sites": [["Mg", "2a", 0, 0.0803, 0], ["Hg", "2a", 0, 0.4085, 0.4966], ["Se", "2a", 0, 0.0663, 0.3677], ["Se", "2a", 0, 0.4105, 0.8789]], "relaxed_in": "r²SCAN+rVV10", "starting_structure": "a calculated one from the Alexandria database"}, "ground_state": {"method": "r²SCAN+rVV10", "program": "dft", "energy_above_hull_meV_per_atom": 35, "magnetic_order": "none"}, "notes_on_the_results": {"notes": ["The least direct gap is only 0.84 eV in r²SCAN+rVV10, whose gaps are usually too narrow, so the electronic permittivity and the figures that grow with it may be too large. In our tests r²SCAN's ε∞ was 7% above measurement in GaAs, but 29% in Cu₂O, whose band edge has d states.", "Of the 5.43 that the ions add to the mean permittivity, 0.88 comes from the vibration at 142 cm⁻¹ (kinetic energy 78% Se and 21% Hg), 0.74 from that at 50 cm⁻¹ (54% Se, 29% Hg and 17% Mg) and 0.66 from that at 31 cm⁻¹ (57% Se, 26% Hg and 17% Mg). The lowest vibration that adds 0.1 or more is at 27 cm⁻¹ (67% Hg and 29% Se), and adds 0.14. The polar vibrations' mean frequency, weighted by what each adds and taken over inverse squares, is 62 cm⁻¹.", "The lowest optical vibration's kinetic energy is 84% Hg and 16% Se, and the highest one's 90% Mg.", "The lowest frequency is too near zero to tell whether the crystal would distort, since for such a vibration a real one under 20 cm⁻¹ can't be told from an imaginary one."]}, "run_times": {"this_property": ["r²SCAN+rVV10 finite-difference Γ-point phonons with their ground state (8 atoms, 108 k-points): 78 s on 16 vCPUs (AMD EPYC).", "r²SCAN DFPT permittivity and Born charges with their ground state (8 atoms, 108 k-points, 256-point k-mesh for the density and further k-points of its own for the field's response): 64 s on 16 vCPUs (AMD EPYC).", "Together these used 38 vCPU-minutes."]}}